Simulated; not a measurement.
{"formula": "CdMo6S8", "space_group": "R-3", "property": "surface energy and work function", "of": {"face": "(1 1 -2 0)", "termination": "S, with S at 1.18 Å beneath it as cut"}, "method": {"name": "r²SCAN on a slab", "program": "dft", "known_error": "In our r²SCAN tests, work functions were 0.2 eV too low on average and up to 0.7 (37 faces of 16 crystals), and five elements' mean surface energies within 21% of measurement; compounds' are untested."}, "notes": ["The surface stress is rough: in our test on one face of a metal, it went from 0.8 to 1.9 N/m with the mesh and the thickness.", "The cut isn't flat, but goes round some atoms.", "The slab is bare and stoichiometric. A learned potential (PET-OMat) chose its cut and starting positions, from which r²SCAN relaxed it, with its middle held. A reconstruction may have been missed, and no other thickness was tried."], "values": {"surface_energy_J_per_m2": 0.53, "work_function_eV": 5.34, "tensile_surface_stress_averaged_over_directions_N_per_m": 0.4, "outer_atoms_move_out_from_slab_middle_A": {"S": 0.04}}, "structure": {"cell": {"a": 9.42, "c": 10.834}, "sites": [["Cd", "3a", 0, 0, 0], ["Mo", "18f", 0.0145, 0.1718, 0.3962], ["S", "6c", 0, 0, 0.2259], ["S", "18f", 0.0169, 0.3833, 0.2535]], "relaxed_in": "r²SCAN", "starting_structure": "a calculated one from the Materials Project", "slab": {"atoms": 45, "thickness_A": 14.1, "surface_cell": {"a": 6.53, "b": 9.04, "gamma": 93.4}}}, "ground_state": {"method": "r²SCAN", "program": "dft", "energy_above_hull_meV_per_atom": 4, "magnetic_order": "none"}, "notes_on_the_results": {"notes": ["The cut breaks 6.8 Mo–S (2.51 Å) and 3.4 Mo–Mo (3.26 Å) bonds per nm², besides 6.8 Cd–S (3.21 Å) contacts, for the two new faces together.", "The remaining notes are on the crystal's structure and ground state.", "The ground state's Fermi level lies about 0.4 eV below a gap of about 0.7 eV, with 2 holes between them for every 15 atoms."]}, "run_times": {"this_property": ["The learned potential PET-OMat, first guess at the structure, which DFT may not use (15 atoms): 12 s on 4 vCPUs (AMD EPYC).", "The learned potential PET-OMat, screening and relaxations of candidate slabs, 3 runs (at most 112 atoms): from 76 s (1 face) to 6.4 min (13 faces) on 16 vCPUs (AMD EPYC), summing to 9.3 min.", "r²SCAN relaxation in a fixed cell, 3 runs (cell with vacuum): from 87 s (45 atoms, 24 k-points, 10 steps) to 2.1 min (60 atoms, 18 k-points, 8 steps) on 16 vCPUs (AMD EPYC), summing to 5.1 min.", "r²SCAN single point, 6 runs: from 41 s (15 atoms, 810 k-points) to 1.8 min (60 atoms, 45 k-points, cell with vacuum) on 16 vCPUs (AMD EPYC), summing to 6.8 min.", "Together these used 5.7 vCPU-hours.", "These runs were for 3 cuts of its faces together."]}}